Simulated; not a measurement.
{"material": "amorphous Si₅₄B₄₆ oxide", "nominal_atomic_percent": {"B": 16.61, "O": 63.9, "Si": 19.49}, "how_its_cells_were_made": "The learned potential PET-MAD-S 1.6 cooled 6 melts of about 97 atoms (starting temperature 4400 to 4500 K) at 120 K/ps, with its pressure corrected to DFT's, to 45% of their starting temperature, and then to 300 K in a few ps. VASP, in r²SCAN+rVV10 without spin, then relaxed each glass's atoms and volume at 0 K. Springs kept the hot anions from pairing. So fast a quench leaves more disorder than a real glass has, and the composition may really crystallise or unmix.", "caution": "Some of these results are doubtful; see the notes after them.", "cells": 6, "density": {"method": "The volume that VASP's r²SCAN+rVV10 gave after the learned potential's quench.", "known_error": "It was 4% from the measured density (root mean square) in 45 oxide glasses and dense films.", "g_per_cm3": 2.05}, "thermal_conductivity": {"method": "Calculated by the harmonic theory of Allen and Feldman, in r²SCAN+rVV10 without spin, by our plane-wave PAW DFT code. That relaxed each cell's atoms again at its volume, to 0.003 eV/Å, and found its force constants by perturbation theory, at 500 eV and Γ. They were interpolated to 4×4×4 wavevectors, with the long-ranged forces of the Born charges. A mode's diffusivity sums its couplings to the others by the heat flux, and we gave that sum's delta function a Gaussian's standard deviation of 1.8 to 1.9 meV, which is four spacings of the lower half of the modes. The modes have Bose–Einstein statistics, and the structure is frozen at every temperature. Anharmonicity, the long free paths of sound waves, any electrons' heat and a film's interfaces are left out.", "known_error": "It usually reads low, and it failed its check on films. For about 55 bulk oxide glasses at room temperature, it gave a median 0.8 of the measured value, and 0.65 to 1.1 for eight in ten. About a quarter of those were measured as diffusivities, which we multiplied by our own heat capacities. For 19 oxide and nitride films the median was 0.8 too, but that range was 0.5 to 1.6, and it predicted the changes between one laboratory's films no better than assuming none. In–Zn and In–Ga–Zn oxides read 0.45 to 0.75, and no oxide of Hf or Zr could be checked. Other temperatures are nearly unchecked, and the cold values can be much lower still, as Si₃N₄'s was at 100 K.", "numerical_tests": "In tests on three to fourteen oxide cells each, other k-points, a higher cutoff or HSE06 moved the value at 300 K by under 2%. Twice the atoms moved Al₂O₃'s by 2%, and SiO₂'s by −1 ± 8%. VASP's force constants, with our own sum, agreed within 3% in two cells.", "cautions": ["Some of these results are doubtful; see the notes after them."], "at_300_k_w_per_m_k": 0.744, "its_standard_error_over_the_cells": 0.02, "by_cell_at_300_k_w_per_m_k": {"1": 0.693, "2": 0.7, "3": 0.742, "4": 0.782, "5": 0.799, "6": 0.748}, "thermal_diffusivity_at_300_k_mm2_per_s": 0.463, "by_temperature_w_per_m_k": {"100 K": 0.37, "150 K": 0.507, "200 K": 0.608, "250 K": 0.684, "300 K": 0.744, "400 K": 0.831, "500 K": 0.891, "600 K": 0.932}, "notes_on_the_results": {"cautions": ["In cell 1, some interpolated modes away from Γ are imaginary, and are left out."]}}, "minimum_thermal_conductivity": {"method": "Cahill and Pohl's formula, for comparison, with the speeds of sound from Voigt's averages of VASP's r²SCAN+rVV10 elastic constants. For those a learned potential proposed how the ions follow a strain.", "known_error": "For about 75 oxides and nitrides, the value at 300 K was a median 1.0 times the measured one, and 0.7 to 1.6 for eight in ten. Such cells' Young's moduli average about a fifth under the measured ones, so the speeds are probably a tenth low.", "longitudinal_and_transverse_speeds_km_per_s": [4.72, 2.87], "at_300_k_w_per_m_k": 0.9, "at_high_temperature_w_per_m_k": 0.99}, "thermodynamics": {"method": "Our harmonic sums over the same r²SCAN+rVV10 modes of our DFT code, at constant volume.", "known_error": "They weren't checked against measurements. They leave out anharmonicity, expansion, the glass transition and the configurational entropy.", "heat_capacity_j_per_g_k": {"100 K": 0.294, "150 K": 0.443, "200 K": 0.573, "250 K": 0.687, "300 K": 0.786, "400 K": 0.944, "500 K": 1.06, "600 K": 1.14}, "vibrational_entropy_at_300_k_j_per_k_and_mole_of_atoms": 13.8, "zero_point_energy_mev_per_atom": 116.0}, "vibrations": {"method": "Our sums over the same harmonic r²SCAN+rVV10 modes and Allen–Feldman diffusivities of our DFT code, with the cells pooled. A participation ratio is 1 where all atoms share a mode's energy equally.", "known_error": "They weren't checked against measurements. In four cells of various glasses, VASP's wavenumbers agreed within about 5 cm⁻¹ (root mean square). So small a cell describes the lowest band poorly, and overstates a localised mode's participation ratio.", "columns": ["per cent of the modes", "their mean diffusivity in mm²/s", "per cent of the conductivity at 300 K", "their mean participation ratio at Γ", "per cent of the infrared intensity at Γ, by the Born charges of every cell"], "by_wavenumber_per_cm": {"0 to 100": [7.6, 0.739, 21.7, 0.46, 0.0], "100 to 200": [10.8, 0.596, 24.1, 0.44, 0.1], "200 to 300": [9.4, 0.543, 17.8, 0.43, 0.4], "300 to 400": [10.2, 0.458, 14.5, 0.44, 2.0], "400 to 500": [9.6, 0.336, 8.8, 0.42, 5.4], "500 to 600": [6.2, 0.249, 3.5, 0.35, 3.0], "600 to 700": [7.8, 0.255, 3.6, 0.25, 3.2], "700 to 800": [5.8, 0.324, 2.8, 0.32, 2.5], "800 to 900": [4.6, 0.175, 1.0, 0.21, 3.6], "900 to 1000": [4.8, 0.115, 0.5, 0.19, 6.7], "1000 to 1100": [5.4, 0.137, 0.5, 0.14, 17.2], "1100 to 1200": [6.1, 0.185, 0.6, 0.18, 16.1], "1200 to 1300": [2.3, 0.111, 0.1, 0.09, 10.2], "1300 to 1400": [5.1, 0.285, 0.4, 0.15, 21.4], "1400 to 1500": [3.9, 0.356, 0.3, 0.15, 7.4], "1500 to 1600": [0.4, 0.12, 0.0, 0.09, 0.7], "2000 to 2100": [0.1, 0.009, 0.0, 0.02, 0.1]}}, "dielectric_response": {"method": "Perturbation theory in r²SCAN+rVV10 by our DFT code, on a shifted 2×2×2 mesh, with the ions' part from the harmonic modes at Γ. One soft mode can dominate that part in a cell, so these are medians over every cell.", "known_error": "These weren't themselves checked against measurements. In 356 oxide cells both constants were a median 2% above those of a method in VASP, whose static constant erred by about 25% against measured oxides. That one was 1.6 to 1.8 times too high for five of nine films with much La or Zr, and only 0.4 to 0.6 of the four highest measured constants, those of Nb₂O₅, SrTa₂O₆, LaLuO₃ and a bismuth borate.", "electronic_dielectric_constant": 2.11, "static_dielectric_constant": 3.53, "mean_born_charges_e": {"B": 2.24, "O": -1.56, "Si": 3.23}}, "notes_on_the_results": {"caution": ["In these cells, as last relaxed in r²SCAN+rVV10 by our DFT code, boron has only two neighbours within 2 Å at 1 of 96 sites. The learned potential's fast quench often leaves such atoms, which a real glass needn't have. In r²SCAN+rVV10, cells with them typically have a harmonic mode at 1,800 to 2,100 cm⁻¹, which cells without them lack."]}, "run_times": ["r²SCAN+rVV10 relaxation, perturbation theory with a field and Allen–Feldman sums in our DFT code, 6 runs (97 atoms): 349 to 428 s each on 16 vCPUs (AMD EPYC)."]}